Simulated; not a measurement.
{"formula": "Y2RhPt", "space_group": "Pmc2_1", "property": "relaxed structure and formation energy", "method": {"name": "r²SCAN", "program": "our DFT code", "known_error": "On alloys and other crystals with few anions or none in our tests, it missed measured formation enthalpies by 0.05 eV per atom and volumes by 1.5% on average. Its competing phases and elements may have used any of our builds. Put on one zero, their energies agreed within 0.13 meV per atom in nine of ten, but about one magnetic run in fifty ended in another state."}, "notes": ["A learned potential took the relaxation's first steps, and DFT finished it. No distortion of lower symmetry was looked for, except any that an order of spins or orbitals brings, so the crystal may be unstable against one.", "The values with spin–orbit coupling rest on a further run, with no atom moved. All the others leave it out. In our tests on six compounds, our DFT code and VASP differed by 0.01 eV per atom on average in the coupling's effect on the formation energy.", "The hull is built from a list of measured and predicted phases of these elements, in the same method. Most of those were relaxed by a learned potential and then loosely by DFT, which in a few left the potential's cell as it was.", "In our tests the cohesive energies of 22 transition metals missed by 0.4 eV per atom on average, and a compound carries its elements' errors in proportion.", "The states at the Fermi level are averaged over about 0.1 eV.", "A label such as Y1 counts that element's sites, in the structure's order.", "The formation energy is relative to hcp Y (ferromagnetic in r²SCAN, unlike the real metal; the moments lower that metal by about 40 meV per Y atom), fcc Rh and fcc Pt."], "values": {"formation_energy_eV_per_atom": -1.089, "energy_above_hull_meV_per_atom": 24, "cohesive_energy_eV_per_atom": 5.93, "band_gap_eV": 0.0, "states_at_fermi_level_per_eV_per_atom": 0.49, "unenhanced_sommerfeld_coefficient_mJ_per_K2_per_mol_of_atoms": 1.15, "density_g_per_cm3": 9.15, "volume_Å3_per_atom": 21.58, "magnetic_order": "none", "formation_energy_with_spin_orbit_eV_per_atom": -1.069, "band_gap_with_spin_orbit_eV": 0.0, "states_at_fermi_level_with_spin_orbit_per_eV_per_atom": 0.5, "dimensions_of_bonding": 3, "is_polar": true, "nearest_neighbours_Å": {"Y–Rh": 2.81, "Rh–Pt": 2.85}, "neighbours": {"Y1": "3 Rh (1 at 2.81, 1 at 3.10 and 1 at 3.11 Å), 4 Pt at 2.94 Å and 8 Y (4 at 3.68, 2 at 3.69 and 2 at 3.76 Å)", "Y2": "4 Rh at 2.92 Å, 3 Pt (1 at 2.93 and 2 at 3.01 Å) and 8 Y (4 at 3.68, 2 at 3.69 and 2 at 3.76 Å)", "Rh": "7 Y at 2.81 to 3.11 Å and 2 Pt at 2.85 Å", "Pt": "2 Rh at 2.85 Å and 7 Y (1 at 2.93, 4 at 2.94 and 2 at 3.01 Å)"}, "shortest_distances_of_other_pairs_Å": {"Rh–Rh": 3.67, "Pt–Pt": 3.73}, "lowest_mixture_of_other_formulas": [{"formula": "YPt", "space_group": "Pnma", "share_of_atoms": 0.5, "formation_energy_eV_per_atom": -1.351, "structure_is_from": "the Materials Project"}, {"formula": "YRh", "space_group": "Pm-3m", "share_of_atoms": 0.5, "formation_energy_eV_per_atom": -0.874, "structure_is_from": "the Materials Project"}], "energy_above_that_mixture_meV_per_atom": 24}, "structure": {"cell": {"a": 4.35, "b": 5.604, "c": 7.081}, "sites": [["Y", "2a", 0, 0.1126, 0], ["Y", "2b", 0.5, 0.3872, 0.359], ["Rh", "2a", 0, 0.4152, 0.6337], ["Pt", "2b", 0.5, 0.1053, 0.7208]], "relaxed_in": "r²SCAN", "before_relaxation": {"source": "a calculated one from the Open Quantum Materials Database", "space_group": "Pmc2_1", "cell": {"a": 4.432, "b": 5.594, "c": 7.037}, "sites": [["Y", "2a", 0, 0.1111, 0], ["Y", "2b", 0.5, 0.3893, 0.36], ["Rh", "2a", 0, 0.4136, 0.6352], ["Pt", "2b", 0.5, 0.1004, 0.7203]]}}, "notes_on_the_results": {"notes": ["Another structure of this formula, one from Alexandria in space group Amm2, lies 2 meV per atom above the crystal, which counts as a tie, and has nearly the same volume.", "No lower state came from starting with parallel spins."]}, "run_times": {"relaxation_and_ground_state": ["The learned potential PET-MAD, first guess at the structure, which DFT may not use (8 atoms): 9 s on 4 vCPUs (AMD EPYC).", "Our DFT code, r²SCAN single point, 5 runs (8 atoms): from 12 s (200 k-points, light settings) to 26 s (480 k-points) on 4 vCPUs (AMD EPYC), summing to 1.7 min.", "Our DFT code, r²SCAN relaxation (8 atoms, 240 k-points, 5 steps): 14 s on 16 vCPUs (AMD EPYC).", "Our DFT code, r²SCAN single point with band energies (8 atoms, 240 k-points, bands at 246 k-points): 11 s on 16 vCPUs (AMD EPYC).", "Our DFT code, r²SCAN single point with density of states (8 atoms, 96 k-points, 768-point k-mesh for the density of states): 26 s on 4 vCPUs (AMD EPYC).", "Our DFT code, r²SCAN+SOC single point with density of states (8 atoms, 96 k-points, 768-point k-mesh for the density of states): 28 s on 16 vCPUs (AMD EPYC).", "Together these used 23 vCPU-minutes."]}}